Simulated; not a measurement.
{"formula": "CrICl2", "space_group": "C2/m", "property": "one free layer's structure and bands, and the energy to peel it off the crystal", "method": {"name": "r²SCAN+U+rVV10 (U = 1 eV on Cr), with HSE06 for the gap that is marked so", "program": "dft", "known_error": "Layers with moments or a Hubbard U are all but untested against measurement, and in our tests of r²SCAN+rVV10 on others its exfoliation energies lay within the wide scatter of measurements for three crystals and 35% under the one measurement for a fourth, the gaps of 11 monolayers were on average a fifth narrower than tunnelling spectra give on a substrate (which itself narrows them), and the ionisation energies of three dichalcogenides were within 0.15 eV of the usual values on a substrate, so that with the narrow gaps their affinities came out 0.4 to 0.6 eV too large, while wide-gap BN's ionisation energy was 1.5 eV too small. Those tests were all without HSE06."}, "notes": ["Here k is in the reciprocal vectors of the layer's cell.", "The layer's gap and levels depend on the Hubbard U, and on the program: in our tests on three such layers, two programs' gaps differed by 0.03 to 0.5 eV.", "The layer's other figures leave out spin–orbit coupling.", "The free layer keeps the order of spins that it has within the crystal, though the crystal as a whole is antiferromagnetic, and no other was tried.", "The shortest contact between the crystal's layers is Cl–Cl.", "The layer was relaxed with about 14 Å of vacuum between its images, keeping its symmetry, and wasn't tested for distortions or unstable vibrations. Its cell is converged to about 0.3% by its stress, with any steps made between relaxations in fixed cells.", "The space group and the ground state are the bulk crystal's, as are the sizes of the errors in the later notes, though their warnings about the method hold for the layer too.", "The remaining notes are on the crystal's structure and ground state.", "In our tests on five chlorides and bromides, the gap in r²SCAN with a U was up to 1.5 eV too narrow.", "r²SCAN+U+rVV10 can choose the wrong magnetic order, or give one to a crystal that really has none."], "caution": "Some of these results are doubtful; see the notes after them.", "values": {"exfoliation_energy_meV_per_Å2": 13.2, "exfoliation_energy_meV_per_atom": 57, "layer_band_gap_eV": 2.0, "layer_gap_is_direct": null, "layer_least_direct_gap_within_one_spin_eV": 2.01, "layer_least_direct_gap_at": "a point near k = (0.17, 0.42)", "layer_band_gap_hse06_eV": 2.89, "layer_band_gap_with_spin_orbit_eV": 1.93, "layer_ionisation_energy_eV": 6.86, "layer_electron_affinity_eV": 4.86, "layer_magnetic_order": "ferromagnetic", "layer_net_moment_μB_per_formula_unit": 3.0, "layer_thickness_between_outermost_nuclei_Å": 3.14, "layer_strain_when_freed_percent": {"least": -0.4, "greatest": 0.2}, "layer_spacing_in_the_crystal_Å": 6.09, "shortest_contact_between_layers_Å": 3.75}, "structure": {"free_layer": {"layer_group_in_its_standard_setting": "c2/m11", "cell": {"a": 6.075, "b": 6.459, "gamma": 118.05}, "columns": ["element", "x", "y", "height_Å", "moment_within_its_sphere_μB"], "atoms": [["Cr", 0.1741, 0.3482, 0.0, 2.82], ["Cr", 0.8259, 0.6518, 0.0, 2.82], ["I", 0.8379, 0.0, -1.571, -0.09], ["I", 0.1621, 0.0, 1.571, -0.09], ["Cl", 0.135, 0.6326, -1.339, -0.03], ["Cl", 0.5025, 0.3674, -1.339, -0.03], ["Cl", 0.4975, 0.6326, 1.339, -0.03], ["Cl", 0.865, 0.3674, 1.339, -0.03]], "relaxed_in": "r²SCAN+U+rVV10 (U = 1 eV on Cr)"}, "bulk_crystal": {"cell": {"a": 6.065, "b": 11.449, "c": 6.239, "beta": 102.55}, "sites": [["Cr", "4g", 0, 0.174, 0], ["I", "4i", 0.22, 0, 0.2552], ["Cl", "8j", 0.2311, 0.3154, 0.2209]], "relaxed_in": "r²SCAN+U+rVV10 (U = 1 eV on Cr)", "starting_structure": "a calculated one, made by putting other elements into a structure from the Materials Project or the Crystallography Open Database and relaxing it with the learned potential PET-OMat"}}, "ground_state": {"method": "r²SCAN+U+rVV10", "program": "dft", "energy_above_hull_meV_per_atom": 9, "magnetic_order": "antiferromagnetic"}, "notes_on_the_results": {"notes": ["The layer's gap comes out indirect, with its valence top at k = (0, 0.5) and its conduction bottom at a point near k = (0.2, 0.4), but by under 0.1 eV, too little for the method to settle.", "In HSE06, by the DFT code, at the same positions and without spin–orbit coupling, the layer's gap is 2.89 eV. The crystal's gap in HSE06 is 2.76 eV.", "In the DFT code's r²SCAN+U+rVV10, the layer's gap is 1.93 eV with spin–orbit coupling and 2.00 eV without. The run with the coupling was started with the spins along the layer's normal."]}, "run_times": {"this_property": ["r²SCAN+U+rVV10 single point, 2 runs (16 atoms, 48 k-points, spin-polarised): 22 s to 2.0 min each on 4 vCPUs.", "r²SCAN+U+rVV10 single point, 2 runs (8 atoms, 16 k-points, spin-polarised, cell with vacuum): 19 to 25 s each on 4 vCPUs (Intel Xeon).", "r²SCAN+U+rVV10 single point, 4 runs (16 atoms, 48 k-points, spin-polarised): 13 to 37 s each on 16 vCPUs, summing to 95 s.", "r²SCAN+U+rVV10 relaxation in a fixed cell, 4 runs (8 atoms, 16 k-points, spin-polarised, cell with vacuum, 4 steps): 10 to 20 s each on 16 vCPUs (Intel Xeon), summing to 58 s.", "r²SCAN+U+rVV10 single point with band energies, 5 runs (8 atoms, spin-polarised, cell with vacuum): from 12 s (12 k-points, bands at 18 k-points) to 34 s (16 k-points, bands at 34 k-points) on 16 vCPUs (Intel Xeon), summing to 1.9 min.", "HSE06 single point with band energies, 2 runs (bands at 3 k-points, spin-polarised): 70 s (16 atoms, 24 k-points) and 73 s (8 atoms, 12 k-points, cell with vacuum) on 16 vCPUs (Intel Xeon).", "r²SCAN+U+rVV10+SOC single point with band energies (8 atoms, 12 k-points, bands at 18 k-points, cell with vacuum): 14 s on 16 vCPUs (AMD EPYC).", "Together these used 2.1 vCPU-hours."]}}